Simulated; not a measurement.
{"formula": "C9H5N3", "space_group": "P2_1/c", "property": "relaxed structure and formation energy", "method": {"name": "r²SCAN+rVV10", "program": "dft", "known_error": "On molecular and organic crystals with hydrogen in our tests, none with a Hubbard U, it put 14 formation energies 0.1 eV per atom below their measured enthalpies, and made volumes 5% too small, on average. Its competing phases and elements may have used any of our builds. Put on one zero, their energies agreed within 0.13 meV per atom in nine of ten, but about one magnetic run in fifty ended in another state."}, "notes": ["The hull is built from a list of measured and predicted phases of these elements, in the same method. Most of those were relaxed by a learned potential and then loosely by DFT, which in a few left the potential's cell as it was.", "The formation energy leaves out zero-point energy, which matters with so much hydrogen.", "The cohesive energy is relative to free atoms, and not to free molecules.", "An organic compound can lie far above the hull and still keep, since its bonds change only over high barriers.", "The groups are judged by their atoms' distances, and leave out bonds to metals.", "A label such as C1 counts that element's sites, in the structure's order.", "The formation energy is relative to graphite, H₂ molecules and N₂ molecules.", "Our list of phases has no other structure of this formula, so none was compared.", "In a crystal of molecules, the gap in r²SCAN+rVV10 was typically 35 to 45% narrower than by G₀W₀ in our tests."], "structure": {"cell": {"a": 3.74, "b": 18.731, "c": 10.029, "beta": 92.03}, "sites": [["C", "4e", 0.0531, 0.1709, 0.4206], ["C", "4e", 0.1231, 0.1057, 0.4776], ["C", "4e", 0.1654, 0.2346, 0.4849], ["C", "4e", 0.3147, 0.1023, 0.6015], ["C", "4e", 0.3136, 0.6026, 0.6631], ["C", "4e", 0.3532, 0.233, 0.6048], ["C", "4e", 0.3509, 0.028, 0.1642], ["C", "4e", 0.4341, 0.167, 0.6653], ["C", "4e", 0.4354, 0.5389, 0.7265], ["H", "4e", 0.0303, 0.0564, 0.4315], ["H", "4e", 0.0947, 0.6743, 0.1741], ["H", "4e", 0.0989, 0.215, 0.9379], ["H", "4e", 0.1634, 0.6002, 0.5685], ["H", "4e", 0.4412, 0.2183, 0.1543], ["N", "4e", 0.2703, 0.0805, 0.1102], ["N", "4e", 0.3769, 0.6653, 0.7168], ["N", "4e", 0.3819, 0.0381, 0.6582]], "relaxed_in": "r²SCAN+rVV10", "before_relaxation": {"source": "a measured one from the Crystallography Open Database", "space_group": "P2_1/c", "cell": {"a": 3.805, "b": 19.047, "c": 10.185, "beta": 93.47}, "sites": [["C", "4e", 0.0486, 0.1694, 0.4206], ["C", "4e", 0.1178, 0.1054, 0.4782], ["C", "4e", 0.1648, 0.2324, 0.4832], ["C", "4e", 0.3116, 0.1027, 0.6016], ["C", "4e", 0.3132, 0.6034, 0.6647], ["C", "4e", 0.3526, 0.2313, 0.6019], ["C", "4e", 0.355, 0.026, 0.1633], ["C", "4e", 0.4326, 0.1662, 0.6636], ["C", "4e", 0.4367, 0.5406, 0.727], ["H", "4e", 0.029, 0.0625, 0.4338], ["H", "4e", 0.091, 0.6718, 0.165], ["H", "4e", 0.104, 0.2229, 0.9378], ["H", "4e", 0.172, 0.5992, 0.5793], ["H", "4e", 0.443, 0.2262, 0.1467], ["N", "4e", 0.2813, 0.0776, 0.1097], ["N", "4e", 0.3763, 0.6653, 0.7185], ["N", "4e", 0.3784, 0.039, 0.6589]]}}, "values": {"formation_energy_eV_per_atom": 0.131, "energy_above_hull_meV_per_atom": 285, "cohesive_energy_eV_per_atom": 5.48, "band_gap_eV": 2.45, "gap_is_direct": true, "least_direct_gap_eV": 2.45, "density_g_per_cm3": 1.47, "volume_Å3_per_atom": 10.33, "magnetic_order": "none", "covalent_groups_of_non_metals_per_formula_unit": {"C9H5N3": 1}, "dimensions_of_bonding": 0, "is_polar": false, "nearest_neighbours_Å": {"C–H": 1.08, "C–N": 1.16}, "neighbours": {"C1, C2, C3 and C6": "1 H at 1.08 Å and 2 C at 1.37 to 1.41 Å (C–C–C 119 to 121°)", "C4, C8 and C9": "1 N at 1.32 to 1.36 Å and 2 C at 1.41 to 1.43 Å", "C5": "1 H at 1.09 Å, 1 N at 1.31 Å and 1 C at 1.42 Å (N–C–C 121°)", "C7": "1 N at 1.16 Å and 1 C at 1.43 Å (N–C–C 177°)", "H1, H2, H3, H4 and H5": "1 C at 1.08 to 1.09 Å", "N1": "1 C at 1.16 Å", "N2 and N3": "2 C at 1.31 to 1.36 Å (116 to 117° apart)"}, "lowest_mixture_of_other_formulas": [{"formula": "C", "share_of_atoms": 0.471}, {"formula": "C3H6N6", "space_group": "P2_1/c", "share_of_atoms": 0.294, "formation_energy_eV_per_atom": -0.23}, {"formula": "NH3", "space_group": "P2_13", "share_of_atoms": 0.235, "formation_energy_eV_per_atom": -0.365, "structure_is_from": "the Materials Project"}], "energy_above_that_mixture_meV_per_atom": 285}, "measured": ["Measured at 100 K: a = 3.805 Å, b = 19.047 Å, c = 10.185 Å and β = 93.47° (Fun et al., Acta Crystallographica E, 2010; COD 2224771). The relaxed volume is 4.7% smaller. In the measured cell, the relaxed fractional coordinates put every atom but H within 0.07 Å of its measured place, and every H within 0.17 Å. A measured place of H is often rough, above all where it was found with X-rays, which hardly see H and put it too near the atom that it is bonded to."], "notes_on_the_results": {"notes": ["DFT reaches this structure both by itself and after a learned potential has taken the relaxation's first steps. No distortion of lower symmetry was looked for, except any that an order of spins or orbitals brings, so the crystal may be unstable against one.", "The strongest bonds, judged by their lengths, form separate C₉H₅N₃ groups, and the shortest contact between those is H–H at 2.36 Å. Between atoms other than H it is C–N at 3.23 Å.", "No moments survive from a start with parallel spins.", "The band gap is direct, at Γ. The conduction bands are as low at a point near k = (0, 0, 0.33), to within 0.01 eV. Here k is in the reciprocal axes of the conventional cell."]}, "run_times": {"relaxation_and_ground_state": ["The learned potential PET-MAD, first guess at the structure, which DFT may not use (68 atoms): 22 s on 4 vCPUs (Intel Xeon).", "r²SCAN+rVV10 single point, 2 runs (68 atoms, 12 k-points, spin-polarised): 9 to 17 s each on 16 vCPUs.", "r²SCAN+rVV10 relaxation, 5 runs (68 atoms): from 14 s (10 k-points, 7 steps) to 43 s (10 k-points, 9 steps) on 16 vCPUs, summing to 2.1 min.", "r²SCAN+rVV10 single point with band energies, 2 runs (68 atoms, 16 k-points): 9 s (bands at 12 k-points) and 27 s (bands at 35 k-points) on 16 vCPUs.", "Together these used 52 vCPU-minutes."]}}